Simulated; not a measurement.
{"formula": "PbFe2(AsO4)2(OH)2", "space_group": "C2/m", "property": "refractive index and optical absorption", "method": {"name": "r²SCAN+U by independent particles, moved to HSE06's gap, without excitons, local fields, phonons or spin–orbit coupling", "program": "dft", "known_error": "We have no test on magnets, and in our tests on 54 other crystals with direct gaps over 1.2 eV, it missed the refractive index measured below the gap by 3% on average."}, "notes": ["In a magnet one shift for all transitions is crude, and those within an ion's own shell, which colour many such crystals, are missing. If p, d or f levels of Pb form a band edge, spin–orbit coupling mixes them, which can brighten a weak or forbidden transition, though not one that parity forbids, and can shrink the spread between polarisations.", "The onsets share the error of HSE06's gap. In our tests on 44 magnetic insulators of 3d metals, HSE06 missed the measured gap, mostly an edge of absorption, by 0.7 eV on average, and was usually too wide.", "The remaining notes are on the crystal's structure and ground state.", "In our tests on oxides, the gap in r²SCAN with a U missed measured ones by 0.5 eV on average, and was about as often too wide as too narrow.", "r²SCAN+U can choose the wrong magnetic order, or give one to a crystal that really has none."], "values": {"refractive_index_at_long_wavelengths": 1.98, "electronic_permittivity": 3.94, "refractive_index_at_589_nm": 2.05, "refractive_index_at_589_nm_by_polarisation": {"at 24° from a": 2.0, "at 48° from c": 2.07, "along b": 2.08}, "birefringence_at_long_wavelengths": 0.058, "birefringence_at_589_nm": 0.075, "abbe_number": 18, "onset_of_direct_absorption_at_1_per_μm_eV": 3.39, "onset_above_band_gap_eV": 0.17, "onset_of_direct_absorption_at_10_per_μm_eV": 3.62, "direct_absorption_at_589_nm_per_μm": 0, "efficiency_of_an_ideal_solar_cell_0.5_μm_thick_by_direct_absorption_percent": 1.7}, "measured": ["Measured on PbFe2(AsO4)2(OH)2 (carminite, Cccm): refractive index 2.05 (at 589 nm, least principal value).", "Measured on PbFe2(AsO4)2(OH)2 (carminite, Cccm): refractive index 2.08 (at 589 nm, greatest principal value, natural mineral, Mapimi).", "Measured on PbFe2(AsO4)2(OH)2 (carminite, Cccm): refractive index 2.05 (at 589 nm, middle principal value, natural mineral, Cornwall).", "Measured on PbFe2(AsO4)2(OH)2 (carminite, Cccm): refractive index 2.07 (at 589 nm, middle principal value, natural mineral, Mapimi).", "Measured on PbFe2(AsO4)2(OH)2 (carminite, Cccm): size of the birefringence 0.01 (single crystal, at 589 nm)."], "structure": {"cell": {"a": 9.109, "b": 6.23, "c": 7.624, "beta": 114.01}, "sites": [["Pb", "2a", 0, 0, 0], ["Fe", "4f", 0.25, 0.25, 0.5], ["H", "4i", 0.2156, 0, 0.7383], ["As", "4i", 0.4194, 0, 0.2155], ["O", "4i", 0.1776, 0, 0.5983], ["O", "4i", 0.283, 0, 0.991], ["O", "4i", 0.3121, 0, 0.3591], ["O", "8j", 0.0353, 0.2761, 0.269]], "relaxed_in": "r²SCAN+U (U = 2.5 eV on Fe)", "starting_structure": "a measured one from the Crystallography Open Database"}, "ground_state": {"method": "r²SCAN+U", "program": "dft", "energy_above_hull_meV_per_atom": 6, "magnetic_order": "antiferromagnetic"}, "notes_on_the_results": {"notes": ["Every transition is moved up by 0.93 eV, which makes the least direct gap 3.25 eV, as in HSE06. The band gap in HSE06 is 3.22 eV, and without phonons nothing is absorbed between the two.", "The transition across r²SCAN+U's least direct gap is forbidden or nearly so: its Kane energy 2|p|²/m is under 0.01 eV. The first transition at that point whose mean Kane energy is 1 eV or more lies 2.49 eV higher.", "Some polarisation reaches 1 per μm at 3.36 eV, and at 3.52 eV all of them do, a spread of 0.16 eV. The first polarisation lies at 47° from c and the last at 12° from a, 79° apart.", "Up to 10 eV, the mean ε₂, smoothed, has peaks of 1.6 at 3.8 eV, 2.1 at 4.9 eV, 3.5 at 6.1 eV and 4.0 at 7.2 eV."]}, "run_times": {"this_property": ["HSE06 single point with band energies (34 atoms, 24 k-points, bands at 4 k-points, spin-polarised): 1.8 min on 16 vCPUs (AMD EPYC).", "r²SCAN+U single point with independent-particle optics, 2 runs (34 atoms, 100 k-points, spin-polarised): 49 s (1 k-point for the optics, 66 empty bands) and 34 min (111 empty bands) on 16 vCPUs (AMD EPYC).", "Together these used 9.7 vCPU-hours."]}}